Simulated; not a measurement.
{"formula": "TlAl(SO4)2", "space_group": "P-3m1", "property": "surface energy and band edges", "of": {"face": "(0 1 -1 2)", "termination": "O, with O at 0.48 Å, S at 1.06 Å, 2 O at 1.90 Å, O at 2.94 Å, TlAl at 3.23 Å, O at 3.42 Å and S at 4.00 Å beneath it as cut"}, "method": {"name": "r²SCAN on a slab, with HSE06 for the band edges that are marked so", "program": "dft", "known_error": "In our tests on ten faces, ionisation energies were on average 0.4 eV off in HSE06 and 0.8 in r²SCAN, and up to 1.1 and 1.7 too low (MgO), and seven faces' affinities 0.3 and 0.4 eV off on average, and up to 0.9 and 1.2; the surface energy is untested."}, "notes": ["The band edges are the crystal's own, and leave out the face's states in the gap.", "The cut isn't flat, but goes round some atoms.", "The cut breaks 27.2 Tl–O (3.03 to 3.25 Å) and 3.4 Al–O (1.87 Å) bonds per nm², for the two new faces together.", "The slab is bare and stoichiometric. A learned potential (PET-OMat) chose its cut and starting positions, from which r²SCAN relaxed it, with its middle held. A reconstruction may have been missed.", "The remaining notes are on the crystal's structure and ground state.", "The gap in r²SCAN is typically 20 to 30% too narrow, by our tests.", "With spin–orbit coupling a gap in r²SCAN is usually too narrow, so it needn't be nearer the real one than the gap without."], "caution": "Some of these results are doubtful; see the notes after them.", "values": {"surface_energy_J_per_m2": null, "ionisation_energy_eV": 7.79, "electron_affinity_eV": 2.17, "ionisation_energy_hse06_eV": 8.57, "electron_affinity_hse06_eV": 1.85, "gap_at_face_eV": 5.19, "filled_surface_states_above_valence_top_eV": 0.42, "tensile_surface_stress_averaged_over_directions_N_per_m": 0.2, "outer_atoms_move_out_from_slab_middle_A": {"O": -2.75}}, "structure": {"cell": {"a": 4.992, "c": 8.017}, "sites": [["Tl", "1a", 0, 0, 0], ["Al", "1b", 0, 0, 0.5], ["S", "2d", "1/3", "2/3", 0.2977], ["O", "2d", "1/3", "2/3", 0.1168], ["O", "6i", 0.1727, 0.8273, 0.3596]], "relaxed_in": "r²SCAN", "starting_structure": "a calculated one from the Materials Cloud three-dimensional crystals database, as copied in the data set Massive Atomic Diversity", "slab": {"atoms": 72, "thickness_A": 17.6, "surface_cell": {"a": 4.99, "b": 11.79, "gamma": 90.0}}}, "ground_state": {"method": "r²SCAN", "program": "dft", "energy_above_hull_meV_per_atom": 36, "magnetic_order": "none"}, "notes_on_the_results": {"notes": ["Relaxed in a learned potential, the crystal would itself distort in this face's cell. That may have lowered the surface energy by up to 0.08 J/m², so it isn't given as a value. The slab's free planes may have distorted too, so its other values are less sure.", "Relaxing moves O atoms by up to 2.9 Å, so the values are of a face that has rearranged, and may no longer end as it was cut.", "The surface energy isn't converged with thickness: a thinner slab gives 0.45 J/m².", "The gap at the face isn't converged with thickness: a thinner slab's is at most 4.57 eV.", "The values leave out spin–orbit coupling, which takes the crystal's gap from 5.62 to 5.28 eV, and can move both band edges.", "The remaining notes are on the crystal's structure and ground state.", "The crystal lies 36 meV per atom above another structure of this formula, one built by analogy with a form of RbAlS₂O₈, in space group P-3."]}, "run_times": {"this_property": ["The learned potential PET-OMat, first guess at the structure, which DFT may not use (12 atoms): 8 s on 4 vCPUs (Intel Xeon).", "The learned potential PET-OMat, screening and relaxations of candidate slabs, 4 runs (at most 128 atoms): from 5.4 min (1 face) to 24 min (13 faces) on 16 vCPUs (AMD EPYC), summing to 47 min.", "r²SCAN relaxation in a fixed cell, 4 runs (cell with vacuum): from 33 s (48 atoms, 8 k-points, 6 steps) to 2.5 min (72 atoms, 8 k-points, 10 steps) on 16 vCPUs, summing to 5.3 min.", "r²SCAN single point, 12 runs: from 13 s (72 atoms, 3 k-points, cell with vacuum) to 3.6 min (96 atoms, 44 k-points, cell with vacuum) on 16 vCPUs (AMD EPYC), summing to 14 min.", "r²SCAN single point, 3 runs (12 atoms): from 6 s (90 k-points) to 10 s (140 k-points) on 4 vCPUs (AMD EPYC), summing to 23 s.", "r²SCAN single point with band energies, 2 runs (10 k-points, cell with vacuum): 47 s (72 atoms, bands at 18 k-points) and 86 s (108 atoms, bands at 13 k-points) on 16 vCPUs (AMD EPYC).", "r²SCAN single point with band energies, 2 runs (12 atoms, bands at 1 k-point): 4 s (36 k-points) and 4 s (75 k-points) on 4 vCPUs (AMD EPYC).", "HSE06 single point with band energies (12 atoms, 36 k-points, bands at 3 k-points): 14 s on 16 vCPUs (Intel Xeon).", "HSE06 single point, 2 runs (cell with vacuum): 59 s (72 atoms, 3 k-points) and 65 s (48 atoms, 6 k-points) on 16 vCPUs (AMD EPYC).", "Together these used 19 vCPU-hours.", "These runs were for 4 cuts of its faces together."]}}